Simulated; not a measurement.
{"material": "amorphous SiO₂/largely crystalline HfO₂ with an oxide layer of 75% Y and 25% Ga", "family": "dipole layers between amorphous silica and largely crystalline hafnia", "design": {"dopant": "Ga", "codopant": "Y", "share": 75}, "added_cations_1e14_per_cm2": {"Ga": 1.81, "Y": 5.44}, "method": "Learned potentials made this structure. NEP89 quenched the two films, and PET-MAD relaxed them, and then, with every mass set to 25 u, melted the middle of the stack at 5000 K, held it at 3200 K for 4.5 ps, cooled it to 1400 K in 9 ps and then to 100 K, and relaxed it. r²SCAN at 500 eV (PAW, Γ point, dipole correction) then relaxed it for up to 12 steps, towards 0.12 eV/Å. Atoms tagged 0 stayed where the potentials put them, and those tagged 2 moved as one body. The undoped stacks' and crystalline oxides' values were calculated beforehand in the DFT code, with the same PAW files. A threshold shift is the vacuum step of a blank, which is the same stack with a layer of HfO₂, less this stack's.", "check_against_measurements": "This method missed its check: for six elements, differences between mean shifts were 0.32 V off, where 0.25 was allowed and predicting no change gives 0.44. That supports a large change's direction, and not its size. The other quantities are unchecked. No measured shift was compared for Ga. Measured with Y alone, in other stacks: −0.14 V for 0.1 nm of its oxide, and −0.22 V for 0.7 nm (Zheng et al., IEEE Transactions on Electron Devices, 2022).", "limits": "There is no silicon channel, gate metal or fixed charge, and the layer was put at the interface by hand. The potentials have no explicit long-range electrostatics. PET-MAD's energies favour large dipoles more than r²SCAN's do, so it probably exaggerates differences between layers. The slab's free faces can set its gap. The melt's height is fixed by an assumed volume for each oxide, which the added thickness mostly repeats.", "note": "This is one small glass. Its step scatters from glass to glass by 0.6 to 1.2 V, depending on the layer, so only the mean of many is a prediction. A state's shares are as the DFT code divides it among the atoms, and another division would give other shares.", "zero_of_the_shifts": "The blank only adds HfO₂ to HfO₂, which should shift nothing, yet its vacuum step lies 0.26 ± 0.05 V from that of the stack with no layer, for an unknown cause. So the zero of these shifts is unsure by about that much, and those from the blank were mostly more negative than the measured ones. This layer's mean shift is negative from the blank and positive from the stack with no layer, so the calculation doesn't show which way it moves a threshold.", "threshold_shift_of_all_cells_V": {"mean": -0.229, "standard_error": 0.067, "cells": 128, "mean_from_the_stack_with_no_layer": 0.036}, "r2SCAN": {"vacuum_step_hafnia_less_silica_eV": -2.232, "slab_gap_eV": 3.421, "highest_filled_state_shares": {"O": 0.95, "Si": 0.05, "Hf": 0.0, "Ga": 0.0, "Y": 0.01}, "lowest_empty_state_shares": {"O": 0.4, "Si": 0.0, "Hf": 0.6, "Ga": 0.0, "Y": 0.0}, "threshold_shift_V": 1.206, "largest_force_left_eV_per_angstrom": 0.115, "dopants": {"Ga": {"effective_coordination_number": 3.96, "oxygen_bond_angstrom": 1.837, "share_of_its_oxygens_on_Si": 0.5, "share_of_its_oxygens_on_Hf": 0.5}, "Y": {"effective_coordination_number": 5.17, "oxygen_bond_angstrom": 2.263, "share_of_its_oxygens_on_Si": 0.57, "share_of_its_oxygens_on_Hf": 0.33}}, "Si_O_Si_bridges": 42, "oxygens_on_one_Si": 12, "O_O_bonds": 0}, "structure_from_the_learned_potentials": {"cell_angstrom": [10.5, 10.5, 29.0], "elements": "O Si O Si O O O O O O Si O Si O O O O Si O Si O O O Si O O Si O O O O Si Si Si O O Si O Si O O O O O O O Si Si Si O Si O Si Si O Si O O O O Si O Si Si O O O O O O Si O O Hf O O O O O O O Hf O O Hf O O Hf Hf Hf Hf O O O O O Hf O O O O O Hf O Hf Hf Hf O Hf O Hf Hf O O O Hf O Hf Hf O O O O Hf O O O O O O Hf O O Hf O O Hf O O Hf Hf O O O Ga Ga O O Y O O Y O O Y Y O O O O O O Y Y", "tags": "10001100010110110101101110011001111100011100111000100111100001000000010011211212221112221112221121211221212112211211211221221222211222112112221111111111111111111111", "positions_angstrom": [[1.017, 3.54, 10.184], [8.499, 0.38, 6.553], [6.005, 5.307, 8.145], [9.253, 5.872, 7.088], [7.126, 2.379, 11.975], [7.233, 3.679, 9.638], [2.183, 1.842, 8.333], [8.112, 10.235, 7.996], [0.698, 2.908, 6.413], [6.543, 9.06, 9.76], [9.8, 2.844, 7.26], [10.192, 5.88, 10.533], [0.973, 2.048, 9.491], [5.594, 0.103, 7.526], [4.322, 4.899, 12.85], [7.516, 10.285, 11.795], [1.512, 9.627, 8.002], [7.268, 8.736, 11.241], [10.091, 1.973, 8.597], [9.675, 7.275, 9.795], [4.754, 4.096, 10.288], [7.318, 10.379, 5.541], [6.438, 1.08, 9.786], [5.111, 5.168, 11.488], [6.812, 8.063, 12.663], [7.854, 5.862, 6.255], [1.434, 7.113, 6.238], [10.335, 9.711, 12.703], [3.131, 8.448, 9.871], [1.994, 0.681, 5.973], [9.397, 4.352, 7.626], [3.066, 9.253, 13.442], [0.826, 0.44, 12.268], [4.534, 4.217, 14.328], [4.685, 8.313, 16.573], [4.863, 6.618, 10.856], [5.011, 2.874, 6.338], [5.503, 6.865, 6.038], [4.252, 7.87, 6.045], [8.473, 7.707, 10.844], [4.055, 8.493, 12.4], [0.868, 1.006, 10.731], [9.069, 6.907, 8.351], [4.816, 9.271, 5.33], [0.322, 8.296, 10.107], [2.308, 6.691, 11.618], [7.614, 3.681, 11.186], [2.5, 8.381, 8.394], [2.096, 2.129, 6.729], [8.59, 2.023, 6.53], [3.543, 7.55, 11.16], [5.71, 4.23, 5.757], [5.738, 3.947, 9.021], [0.131, 4.463, 11.196], [9.175, 3.736, 11.476], [6.481, 0.999, 11.417], [0.645, 4.712, 12.683], [1.685, 7.072, 7.858], [0.053, 6.23, 6.12], [9.991, 10.393, 6.247], [1.025, 9.971, 6.472], [6.768, 4.988, 11.818], [6.66, 10.376, 8.708], [6.28, 5.552, 6.544], [3.852, 8.416, 7.512], [5.303, 1.534, 5.456], [3.381, 3.003, 6.304], [5.571, 2.79, 7.882], [1.128, 8.597, 5.644], [0.459, 1.499, 13.445], [5.718, 0.02, 5.903], [2.946, 6.941, 5.553], [0.278, 3.096, 18.743], [8.166, 9.697, 17.911], [6.458, 9.354, 21.851], [6.529, 7.049, 15.117], [1.526, 7.999, 19.3], [6.456, 4.107, 21.852], [8.077, 2.78, 19.549], [8.209, 3.781, 23.663], [8.208, 9.032, 23.664], [4.706, 5.221, 22.146], [4.735, 5.336, 20.01], [9.859, 0.459, 17.951], [9.738, 1.706, 19.572], [9.957, 9.355, 21.847], [1.215, 1.338, 23.61], [8.207, 10.47, 22.137], [1.347, 4.38, 17.747], [3.088, 1.39, 19.476], [7.273, 2.735, 15.561], [9.96, 1.38, 21.656], [4.709, 1.338, 23.61], [2.955, 4.108, 21.853], [6.814, 8.327, 18.553], [0.648, 9.096, 16.35], [4.709, 10.468, 22.138], [4.803, 2.702, 19.692], [1.206, 3.778, 23.671], [2.974, 10.342, 18.107], [1.998, 8.198, 14.075], [6.458, 6.631, 21.661], [2.957, 7.884, 23.242], [8.24, 5.915, 19.873], [2.957, 2.632, 23.238], [4.672, 4.049, 18.187], [9.958, 2.634, 23.238], [9.617, 8.505, 18.749], [0.944, 9.611, 18.231], [1.203, 9.032, 23.664], [1.207, 5.219, 22.145], [10.093, 6.705, 19.456], [4.106, 5.219, 15.551], [2.96, 1.385, 21.65], [8.116, 0.197, 19.954], [2.958, 6.649, 19.609], [4.703, 3.779, 23.666], [6.373, 6.642, 19.492], [4.874, 9.386, 18.225], [9.961, 4.104, 21.851], [8.2, 1.342, 23.608], [1.228, 5.45, 20.015], [1.214, 6.591, 23.614], [1.206, 10.471, 22.137], [6.372, 0.293, 17.904], [2.962, 6.634, 21.658], [2.956, 9.359, 21.856], [9.957, 6.63, 21.661], [8.209, 6.59, 23.616], [8.55, 4.264, 14.844], [6.518, 1.623, 19.486], [6.456, 1.381, 21.652], [4.709, 9.028, 23.664], [6.458, 7.882, 23.242], [4.535, 7.897, 19.524], [5.866, 5.745, 17.759], [9.958, 7.887, 23.24], [2.908, 2.899, 18.069], [4.721, 0.189, 19.991], [6.456, 2.633, 23.236], [8.209, 5.22, 22.143], [4.708, 6.588, 23.62], [3.794, 2.777, 14.384], [4.09, 10.063, 14.44], [4.682, 1.283, 13.861], [5.193, 6.564, 16.22], [1.129, 4.532, 15.812], [0.13, 6.075, 17.659], [0.5, 7.563, 12.255], [5.053, 0.876, 12.118], [8.097, 9.493, 15.918], [0.804, 6.932, 15.555], [2.327, 10.404, 12.572], [3.068, 5.522, 17.972], [10.463, 3.422, 14.349], [6.246, 9.171, 14.578], [9.772, 6.982, 14.117], [6.137, 4.04, 14.465], [9.068, 1.794, 15.477], [6.186, 2.987, 17.339], [1.196, 0.509, 19.928], [6.327, 1.123, 14.747], [7.76, 6.005, 13.786], [9.885, 10.378, 14.883]]}, "structure_after_r2SCAN": {"cell_angstrom": [10.5, 10.5, 29.0], "elements": "O Si O Si O O O O O O Si O Si O O O O Si O Si O O O Si O O Si O O O O Si Si Si O O Si O Si O O O O O O O Si Si Si O Si O Si Si O Si O O O O Si O Si Si O O O O O O Si O O Hf O O O O O O O Hf O O Hf O O Hf Hf Hf Hf O O O O O Hf O O O O O Hf O Hf Hf Hf O Hf O Hf Hf O O O Hf O Hf Hf O O O O Hf O O O O O O Hf O O Hf O O Hf O O Hf Hf O O O Ga Ga O O Y O O Y O O Y Y O O O O O O Y Y", "tags": "10001100010110110101101110011001111100011100111000100111100001000000010011211212221112221112221121211221212112211211211221221222211222112112221111111111111111111111", "positions_angstrom": [[0.997, 3.641, 10.06], [8.499, 0.38, 6.553], [6.005, 5.307, 8.145], [9.253, 5.872, 7.088], [7.225, 2.322, 11.966], [7.231, 3.644, 9.632], [2.183, 1.842, 8.333], [8.112, 10.235, 7.996], [0.698, 2.908, 6.413], [6.505, 9.046, 9.71], [9.8, 2.844, 7.26], [10.16, 5.969, 10.56], [0.981, 2.114, 9.447], [5.594, 0.103, 7.526], [4.284, 5.017, 12.78], [7.176, 10.188, 11.957], [1.512, 9.627, 8.002], [7.254, 8.704, 11.135], [10.091, 1.973, 8.597], [9.761, 7.35, 9.72], [4.748, 4.09, 10.28], [7.318, 10.379, 5.541], [6.498, 1.062, 9.801], [5.128, 5.196, 11.434], [6.859, 7.834, 12.434], [7.854, 5.862, 6.255], [1.434, 7.113, 6.238], [10.225, 9.822, 12.547], [3.213, 8.498, 9.846], [1.994, 0.681, 5.973], [9.397, 4.352, 7.626], [3.079, 9.226, 13.333], [0.849, 0.451, 12.174], [4.493, 4.237, 14.199], [4.424, 8.351, 16.363], [4.923, 6.632, 10.758], [5.011, 2.874, 6.338], [5.503, 6.865, 6.038], [4.252, 7.87, 6.045], [8.639, 7.998, 10.717], [4.198, 8.487, 12.39], [0.879, 1.115, 10.703], [9.069, 6.907, 8.351], [4.816, 9.271, 5.33], [0.499, 8.282, 9.966], [2.38, 6.754, 11.57], [7.638, 3.654, 11.169], [2.5, 8.381, 8.394], [2.096, 2.129, 6.729], [8.59, 2.023, 6.53], [3.633, 7.579, 11.103], [5.71, 4.23, 5.757], [5.738, 3.947, 9.021], [0.15, 4.528, 11.132], [9.2, 3.783, 11.461], [6.387, 1.045, 11.416], [0.742, 4.7, 12.592], [1.685, 7.072, 7.858], [0.053, 6.23, 6.12], [9.991, 10.393, 6.247], [1.025, 9.971, 6.472], [6.768, 4.954, 11.773], [6.66, 10.376, 8.708], [6.28, 5.552, 6.544], [3.852, 8.416, 7.512], [5.303, 1.534, 5.456], [3.381, 3.003, 6.304], [5.571, 2.79, 7.882], [1.128, 8.597, 5.644], [0.688, 1.461, 13.431], [5.718, 0.02, 5.903], [2.946, 6.941, 5.553], [0.383, 3.12, 18.596], [8.044, 9.822, 17.576], [6.349, 9.547, 21.492], [6.432, 7.177, 14.876], [1.397, 8.133, 18.978], [6.347, 4.3, 21.494], [8.029, 2.912, 19.134], [8.1, 3.974, 23.305], [8.099, 9.226, 23.305], [4.597, 5.415, 21.787], [4.614, 5.523, 19.66], [9.775, 0.575, 17.568], [9.641, 1.796, 19.224], [9.848, 9.548, 21.489], [1.106, 1.532, 23.252], [8.098, 10.663, 21.779], [1.266, 4.514, 17.552], [2.961, 1.583, 19.112], [7.245, 2.771, 15.348], [9.851, 1.574, 21.298], [4.6, 1.532, 23.252], [2.845, 4.302, 21.494], [6.686, 8.464, 18.172], [0.584, 9.11, 16.092], [4.599, 10.662, 21.78], [4.681, 2.887, 19.333], [1.096, 3.972, 23.312], [2.855, 10.529, 17.759], [2.044, 8.17, 13.979], [6.348, 6.825, 21.302], [2.848, 8.078, 22.884], [8.126, 6.076, 19.56], [2.847, 2.825, 22.879], [4.578, 4.225, 17.801], [9.848, 2.828, 22.88], [9.49, 8.658, 18.446], [0.854, 9.74, 17.924], [1.094, 9.225, 23.306], [1.098, 5.413, 21.787], [9.971, 6.867, 19.124], [4.143, 5.167, 15.496], [2.85, 1.578, 21.292], [7.995, 0.35, 19.594], [2.88, 6.843, 19.268], [4.594, 3.972, 23.308], [6.268, 6.816, 19.162], [4.747, 9.551, 17.886], [9.851, 4.297, 21.493], [8.091, 1.535, 23.249], [1.139, 5.609, 19.663], [1.104, 6.785, 23.256], [1.097, 10.664, 21.779], [6.265, 0.43, 17.543], [2.853, 6.828, 21.3], [2.846, 9.553, 21.497], [9.848, 6.824, 21.302], [8.1, 6.784, 23.258], [8.527, 4.304, 14.712], [6.401, 1.824, 19.072], [6.346, 1.575, 21.293], [4.599, 9.222, 23.305], [6.349, 8.076, 22.884], [4.443, 8.099, 19.238], [5.848, 5.863, 17.463], [9.848, 8.08, 22.881], [2.847, 3.067, 17.675], [4.603, 0.389, 19.626], [6.346, 2.827, 22.877], [8.1, 5.414, 21.785], [4.598, 6.782, 23.262], [3.678, 2.849, 14.263], [4.008, 10.158, 14.293], [4.589, 1.372, 13.772], [5.103, 6.703, 15.973], [1.055, 4.592, 15.616], [-0.055, 6.148, 17.365], [0.572, 7.702, 12.137], [4.905, 1.114, 11.986], [8.01, 9.546, 15.598], [0.769, 6.931, 15.366], [2.253, 10.131, 12.275], [2.935, 5.725, 17.639], [10.453, 3.42, 14.175], [6.25, 9.248, 14.118], [9.766, 7.048, 13.902], [6.085, 4.008, 14.261], [9.011, 1.824, 15.174], [6.132, 3.07, 17.118], [1.093, 0.597, 19.616], [6.257, 1.166, 14.556], [7.78, 6.058, 13.677], [9.856, 10.408, 14.705]]}, "run_times": ["melt and quench of 2 cells with the learned potential PET-MAD, 64 runs (164 atoms): 2,831 to 5,038 s each on 4 vCPUs (AMD EPYC, Intel Xeon).", "r²SCAN relaxation, 128 runs (164 atoms): 103 to 878 s each on 16 vCPUs (AMD EPYC, Intel Xeon).", "HSE06 single point, 4 runs (164 atoms): 434 to 702 s each on 16 vCPUs (AMD EPYC, Intel Xeon)."]}